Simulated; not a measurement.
{"formula": "Hf4ZrIn", "space_group": "C2/m", "property": "electric field gradients and quadrupole couplings", "method": {"name": "r²SCAN", "program": "dft", "known_error": "In our tests on 74 crystals, 83 quadrupole couplings of various elements lay typically 10% from the measured ones, and within 25% four times in five, though small ones can be far off."}, "notes": ["The gradients are for atoms at rest. Vzz is the tensor's principal value of largest size. A coupling is the size of eQVzz/h, for the isotope's tabulated quadrupole moment Q (Stone, IAEA, INDC(NDS)-0833, 2021). A site's number counts its element's sites in the structure's order.", "Spin–orbit coupling is left out, which can move the gradients at and beside Hf and In. In our tests it moved some heavy elements' by next to nothing, and Bi's in Bi₂Se₃ by over half."], "caution": "Some of these results are doubtful; see the notes after them.", "values": {"sites": {"Hf1": {"Vzz_1e21_V_per_m2": 8.43, "asymmetry": 0.45, "isotope": "177Hf", "quadrupole_coupling_size_MHz": 687, "highest_NQR_line_MHz": 144}, "Hf2": {"Vzz_1e21_V_per_m2": 2.51, "asymmetry": 0.74, "isotope": "177Hf", "quadrupole_coupling_size_MHz": 205, "highest_NQR_line_MHz": 41.3}, "Zr": {"Vzz_1e21_V_per_m2": -8.19, "asymmetry": 0.11, "isotope": "91Zr", "quadrupole_coupling_size_MHz": 34.8, "highest_NQR_line_MHz": 10.4}, "In": {"Vzz_1e21_V_per_m2": 1.18, "asymmetry": 0.57, "Vzz_axis": "at 90° to its shortest bond (to Hf)", "isotope": "115In", "quadrupole_coupling_size_MHz": 22.1, "highest_NQR_line_MHz": 3.58}}}, "structure": {"cell": {"a": 5.477, "b": 9.397, "c": 5.497, "beta": 109.74}, "sites": [["Hf", "4g", 0, 0.339, 0], ["Hf", "4h", 0, 0.1684, 0.5], ["Zr", "2a", 0, 0, 0], ["In", "2d", 0, 0.5, 0.5]], "relaxed_in": "r²SCAN", "starting_structure": "a calculated one from the Alexandria database"}, "ground_state": {"method": "r²SCAN", "program": "dft", "energy_above_hull_meV_per_atom": 85, "magnetic_order": "none"}, "notes_on_the_results": {"notes": ["By Löwdin's projections, In's p orbital along the axis of Vzz holds 0.89 electrons, and the two across it 0.90 each on average. These counts move charge from anions to cations, so they compare only between sites with like neighbours, and to about 0.03 electron. In our tests an imbalance of under 0.2 electron followed the gradient poorly.", "At Hf1, Hf2 and Zr, a coarser mesh of k-points may change the gradient by up to a quarter, or by 0.04 × 10²¹ V/m² where it is small."]}, "run_times": {"this_property": ["r²SCAN single point with electric field gradients, 2 runs (6 atoms): 24 s (1,584 k-points) and 38 s (15×15×15 k-mesh) on 16 vCPUs (AMD EPYC).", "r²SCAN single point (6 atoms, 9×9×9 k-mesh): 93 s on 4 vCPUs (Intel Xeon).", "Together these used 23 vCPU-minutes."]}}